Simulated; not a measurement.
{"formula": "Y3Pd", "space_group": "Pnma", "property": "a calculation that gave no result", "of": {"calculation": "magnetocrystalline anisotropy", "settings": {"functional": "r2SCAN", "self-consistent": false}}, "method": {"name": "magnetocrystalline anisotropy, for the crystal as relaxed in r²SCAN", "program": "dft"}, "caution": "The crystal's structure or ground state is in some doubt; see the notes after the results.", "structure": {"cell": {"a": 7.077, "b": 9.902, "c": 6.452}, "sites": [["Y", "4c", 0.0308, 0.25, 0.1393], ["Y", "8d", 0.1752, 0.0633, 0.6766], ["Pd", "4c", 0.3849, 0.25, 0.941]], "relaxed_in": "r²SCAN", "starting_structure": "a calculated one from the Materials Project"}, "ground_state": {"method": "r²SCAN", "program": "dft", "energy_above_hull_meV_per_atom": 0, "magnetic_order": "ferromagnetic"}, "notes_on_the_results": {"notes": ["The anisotropy is not settled, since the spins' response to spin–orbit coupling could not be solved.", "The remaining notes are on the crystal's structure and ground state.", "DFT often gives a metal weak moments that the real one lacks, so this one's may not be real."]}, "run_times": {"this_calculation": ["r²SCAN single point with force-theorem magnetic anisotropy, stopped by an error (16 atoms, 96 k-points, spin-polarised): 81 s on 16 vCPUs (AMD EPYC)."]}}